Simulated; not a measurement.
{"formula": "LaPt2CuZn", "space_group": "I-4m2", "property": "optical response and colour of a metal", "method": {"name": "r²SCAN", "program": "dft", "known_error": "In our tests on 21 metals, its reflectance near 633 nm missed the measured one by 4 percentage points in the median, but by 19 to 28 in copper, TiN and AuAl₂, and in an earlier test by 38 in VN."}, "notes": ["The spectrum is that of independent particles, without local fields or spin–orbit coupling. The free electrons' damping isn't calculated, but taken as 0.1 eV. The transitions between bands are smeared by 0.1 eV, and their lifetimes, which would smooth peaks and dips, are left out.", "A reflectance is a flat surface's at normal incidence, and the colour is that of its mirror reflection in daylight. They and ε are means over polarisations. The film is free-standing and has that mean ε, and the sunlight is AM1.5G. The sphere is far smaller than the wavelength, and a value for a range is a mean over photon energy. The dip is the lowest clear local minimum from 390 to 750 nm, and its place is only rough.", "r²SCAN puts the filled d bands of Cu too high, so any transitions from them begin too low, in a true metal by some tenths of an eV. r²SCAN misplaces the f levels of La, so the transitions from or to them are unreliable.", "The lowest plasmon is taken as the first energy at which ε₁ rises through zero with an ε₂ under 2, or under 5 if that zero is sharp. The strongest peak of energy loss can lie far higher. Over 8 eV ε₁ often grazes zero, so the plasmon can be many eV wide, and another zero could have counted. Its energy hasn't been tested against measurement."], "values": {"unscreened_plasma_energy_of_free_electrons_eV": 4.42, "least_unscreened_plasma_energy_over_polarisations_eV": 3.8, "polarisation_of_plasmon_and_onset": "across c", "lowest_plasmon_eV": 10.8, "interband_onset_eV": null, "reflectance_percent": {"450 nm": 48, "550 nm": 45, "633 nm": 48, "650 nm": 50}, "permittivity_at_633_nm": {"ε1": -0.22, "ε2": 14}, "dip_in_reflectance": {"wavelength_nm": 560, "reflectance_percent": 45}, "interband_ε2": {"0.5 eV": 67, "0.75 eV": 61, "1 eV": 36, "1.25 eV": 16, "1.5 eV": 14, "2 eV": 14, "3 eV": 15, "5 eV": 6.3}, "plasmonic_quality_−ε1/ε2_at_633_nm": 0.02, "colour_CIELAB": {"L*": 74, "a*": 2, "b*": -2, "C*": 3}, "sunlight_absorbed_by_an_opaque_piece_percent": 42, "daylight_through_a_10_nm_film_percent": 31, "width_of_hyperbolic_range_eV": 0.0, "absorption_of_a_small_sphere_in_water_um2_per_um3": {"400 to 700 nm": 16, "700 to 1350 nm": 6.9}, "mean_interband_ε2_from_800_to_2500_nm": 38}, "structure": {"cell": {"a": 4.025, "c": 11.692}, "sites": [["La", "2a", 0, 0, 0], ["Pt", "4e", 0, 0, 0.3855], ["Cu", "2c", 0, 0.5, 0.25], ["Zn", "2d", 0, 0.5, 0.75]], "relaxed_in": "r²SCAN", "starting_structure": "a calculated one from the Alexandria database"}, "ground_state": {"method": "r²SCAN", "program": "dft", "energy_above_hull_meV_per_atom": 56, "magnetic_order": "none"}, "notes_on_the_results": {"notes": ["The free electrons' plasma energy is 4.42 eV (4.7 across c and 3.8 along c). The plasmon is given for light polarised across c, where the crystal conducts best. That polarisation's ε₁ first rises through zero at 1.51 eV, but with an ε₂ of 15 that is too damped to count as a plasmon. The lowest zero that is sharp, or has little loss, is the plasmon at 10.80 eV.", "For light polarised across c, the ε₂ of the transitions between bands is already over 1 at 0.3 eV, the lowest energy that is looked at, so no onset is given. A clear window, in which it stays under 1 just above the plasmon, is looked for only where the plasmon lies under 5 eV.", "At 633 nm, by axis, ε is 0.68 + 14i across c and −2.0 + 13i along c. Depending on the polarisation, it reflects 47% across c and 50% along c, a contrast of 3 points.", "The absorption of a small sphere of it in water has no strong, clear peak between 0.5 and 5 eV, but rises to 85 μm² per μm³ by 5 eV. The sphere's plasmon needs ε₁ near −3.5 and a small ε₂.", "From 7.41 eV to 8 eV, the highest that is looked at, ε₁ is negative for one polarisation and positive for another, and that is the widest of several such stretches. But to count as hyperbolic it has to be larger in size than ε₂ in both, and no such range is 0.05 eV wide. Within that stretch it comes nearest at 7.60 eV, where ε is −0.99 + 2.6i across c and 0.34 + 3.0i along c."]}, "run_times": {"this_property": ["r²SCAN single point with independent-particle optics (5 atoms, 800 k-points, 400-point k-mesh for the optics, 93 bands, k·p interpolation between the k-points): 61 s on 4 vCPUs (AMD EPYC)."]}}